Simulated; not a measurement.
{"guest": "Ni", "face": "IrSi(011)", "about": "Ni in place of Si, from the face inwards. That bears on whether it gathers at the face of a growing film of IrSi, or is buried in it. The face was cut from the crystal with a = 5.56, b = 3.29, c = 6.27 Å, with Si outermost.", "method": "Plane-wave PAW DFT in VASP 6.6.1, with its usual datasets at 450 eV. rev-vdW-DF2 made the structures, from the proposals of the learned potential PET-MAD. RPBE, BEEF-vdW and r²SCAN+rVV10 are single points on those, with all lengths scaled to each one's own lattice. The face is an ideal one, in a small cell with no other defect, and energies are electronic unless they say otherwise. The slab is Ir32Si32, 10.3 Å thick with its lowest 20 atoms held, in a cell of 0.79 nm² by 24.1 Å. Its k-mesh is 3×3 for structures and 4×4 shifted for energies, which are extrapolated from a Gaussian smearing of 0.2 eV, and have a dipole correction. The slab's runs have no spin, and each state was tested for a magnet from one start in rev-vdW-DF2. Against rev-vdW-DF2's, lengths are +0.6% in RPBE, +0.3% in BEEF-vdW, -0.5% in r²SCAN+rVV10. The guest is counted from ferromagnetic solid Ni, and the atom that it replaces from solid Si, which needn't be in equilibrium with this compound.", "search": "One Si atom was replaced in each of 4 of its planes. At each site, PET-MAD relaxed 32 starts up to 1.5 Å off the site, and DFT the lowest one or two that stayed within 2.4 Å of it and left the other atoms on theirs. Any structure in which whole planes of the film had slid was set aside, even if lower, since these values are for the unfaulted film. The guest may be lower between the atoms, on top of the face, or where a neighbour has filled the site, none of which is sought here, and nor is any barrier.", "known_errors": ["Our check against measurements, mostly quoted ones, had only lone atoms in pure metals, with no halogen and only two on a lattice site. It added the interstitials' zero-point energies. For the deepest H's energy against the enthalpy of solution in the bulk, in 14 cases (H), rev-vdW-DF2 was off by a mean 0.11 eV (24% of their mean size), and by 21% in the changes between them, which met our mark. The first figure is 42% in RPBE, 52% in BEEF-vdW and 23% in r²SCAN+rVV10. For the face's state against the deepest, beside the enthalpy of segregation, in 15 cases (C, S, Si and H), rev-vdW-DF2 was off by a mean 0.29 eV (23% of their mean size), and by 56% in the changes between them, which missed our mark. The first figure is 25% in RPBE, 25% in BEEF-vdW and 30% in r²SCAN+rVV10. Those on a lattice site were off by 0.70 eV (50%) and 0.75 eV (79%), against measurements that we had marked beforehand as weak.", "In random samples, the differences between a case's states and tops moved by a mean 0.01 eV (1% of their mean size) and at most 0.10 eV, in 174 cases, with two more k-points each way in rev-vdW-DF2. Lone atoms' formation energies then moved by a mean 0.01 eV (1% of their mean size) and at most 0.14 eV, in 171 cases. The Bader charges' grid wasn't tested.", "Our DFT code, a second code with its own datasets, differed on the energies between states and tops by a mean 0.02 eV (1% of their mean size) and at most 0.14 eV, in 122 cases, and in r²SCAN+rVV10 by a mean 0.02 eV (1% of their mean size) and at most 0.15 eV, in 122 cases. It didn't repeat the formation energies.", "On lattice sites, a larger slab moved those differences in rev-vdW-DF2 by a mean 0.11 eV (13% of their mean size) and at most 0.53 eV, in 18 cases, and the formation energies by a mean 0.09 eV (5% of their mean size) and at most 0.59 eV, in 20 cases.", "Between the atoms, a larger slab moved those differences in rev-vdW-DF2 by a mean 0.08 eV (4% of their mean size) and at most 0.37 eV, in 9 cases, and the formation energies by a mean 0.05 eV (4% of their mean size) and at most 0.20 eV, in 9 cases.", "With three times the starts, on the same potential, 1 of 119 states and 1 of 15 tops were new or over 0.05 eV lower."], "sites": [{"site_under_the_outermost_atoms_Å": 0.0, "the_guest_lies": "in the site", "formation_energy_eV": {"rev-vdW-DF2": 2.14, "RPBE": 2.03, "BEEF-vdW": 1.97, "r²SCAN+rVV10": 2.38, "range": "0.41 eV, 19% of their mean size", "signs": "agree"}, "energy_over_that_at_4.5_Å_eV": {"rev-vdW-DF2": -0.53, "RPBE": -0.65, "BEEF-vdW": -0.65, "r²SCAN+rVV10": -0.56, "range": "0.12 eV, 20% of their mean size", "signs": "agree"}, "in_rev-vdW-DF2": {"move_off_the_site_Å": 0.22, "height_over_the_clean_face's_outermost_atoms_Å": 0.16, "nearest_neighbours_Å": {"Si": [2.43], "Ir": [2.48, 2.51, 2.52, 2.55]}, "bader_charge_e": 0.13, "largest_move_of_a_film_atom_Å": 0.17, "it_and_its_neighbours_Å": "Ni 0.00 0.00 0.16; Si -1.19 -1.41 -1.43; Ir -2.24 0.64 -0.69; Ir 1.16 -1.92 -0.97; Ir -0.05 2.33 -0.79; Ir 2.34 0.60 -0.65"}}, {"site_under_the_outermost_atoms_Å": 1.5, "the_guest_lies": "in the site", "formation_energy_eV": {"rev-vdW-DF2": 2.32, "RPBE": 2.28, "BEEF-vdW": 2.29, "r²SCAN+rVV10": 2.58, "range": "0.30 eV, 13% of their mean size", "signs": "agree"}, "energy_over_that_at_4.5_Å_eV": {"rev-vdW-DF2": -0.35, "RPBE": -0.41, "BEEF-vdW": -0.34, "r²SCAN+rVV10": -0.35, "range": "0.07 eV, 19% of their mean size", "signs": "agree"}, "in_rev-vdW-DF2": {"move_off_the_site_Å": 0.21, "height_over_the_clean_face's_outermost_atoms_Å": -1.59, "nearest_neighbours_Å": {"Si": [2.4, 2.91], "Ir": [2.51, 2.52, 2.53, 2.53, 2.54, 2.64]}, "bader_charge_e": 0.1, "largest_move_of_a_film_atom_Å": 0.3, "it_and_its_neighbours_Å": "Ni 0.00 0.00 -1.59; Si -1.17 -1.51 -0.15; Ir -0.53 -0.96 -3.85; Ir -2.23 0.57 -0.58; Ir 1.02 -2.14 -0.71; Ir -0.09 2.38 -0.73; Ir 2.25 0.38 -0.49; Ir 0.79 1.55 -3.58; Si -2.67 -0.49 -2.64"}}, {"site_under_the_outermost_atoms_Å": 2.7, "the_guest_lies": "in the site", "formation_energy_eV": {"rev-vdW-DF2": 2.79, "RPBE": 2.72, "BEEF-vdW": 2.72, "r²SCAN+rVV10": 3.01, "range": "0.29 eV, 10% of their mean size", "signs": "agree"}, "energy_over_that_at_4.5_Å_eV": {"rev-vdW-DF2": 0.12, "RPBE": 0.04, "BEEF-vdW": 0.09, "r²SCAN+rVV10": 0.08, "range": "0.08 eV, of values near zero", "signs": "agree"}, "in_rev-vdW-DF2": {"move_off_the_site_Å": 0.04, "height_over_the_clean_face's_outermost_atoms_Å": -2.64, "nearest_neighbours_Å": {"Ir": [2.43, 2.51, 2.52, 2.55, 2.55, 2.62], "Si": [2.68, 2.92]}, "bader_charge_e": 0.21, "largest_move_of_a_film_atom_Å": 0.15, "it_and_its_neighbours_Å": "Ni 0.00 0.00 -2.64; Ir 0.45 1.05 -0.50; Ir 0.15 -2.35 -3.52; Ir 2.22 -0.48 -3.73; Ir -0.83 -1.50 -0.75; Ir -1.00 2.16 -3.56; Ir -2.32 -0.35 -3.80; Si 1.21 1.59 -4.42; Si 2.65 0.57 -1.55"}}, {"site_under_the_outermost_atoms_Å": 4.5, "the_guest_lies": "in the site", "formation_energy_eV": {"rev-vdW-DF2": 2.67, "RPBE": 2.68, "BEEF-vdW": 2.63, "r²SCAN+rVV10": 2.93, "range": "0.30 eV, 11% of their mean size", "signs": "agree"}, "in_rev-vdW-DF2": {"move_off_the_site_Å": 0.26, "height_over_the_clean_face's_outermost_atoms_Å": -4.52, "nearest_neighbours_Å": {"Si": [2.43, 2.48], "Ir": [2.5, 2.51, 2.52, 2.53, 2.6, 2.62]}, "bader_charge_e": 0.04, "largest_move_of_a_film_atom_Å": 0.32, "it_and_its_neighbours_Å": "Ni 0.00 0.00 -4.52; Si -2.07 -0.77 -5.54; Si -1.03 -1.56 -2.89; Ir 1.14 -2.11 -3.83; Ir -2.20 0.56 -3.45; Ir 0.05 -1.28 -6.69; Ir 0.00 2.38 -3.68; Ir 2.40 0.39 -3.61; Ir 1.33 1.22 -6.42"}}], "run_times": ["rev-vdW-DF2 single points on a crystal at several volumes in VASP, 3 runs (1 to 8 atoms): 356 to 931 s each on 16 vCPUs (AMD EPYC).", "RPBE single points on a crystal at several volumes in VASP, 3 runs (1 to 8 atoms): 23 to 225 s each on 16 vCPUs (AMD EPYC).", "BEEF-vdW single points on a crystal at several volumes in VASP, 3 runs (1 to 8 atoms): 380 to 875 s each on 16 vCPUs (AMD EPYC).", "r²SCAN+rVV10 single points on a crystal at several volumes in VASP, 3 runs (1 to 8 atoms): 106 to 589 s each on 16 vCPUs (AMD EPYC).", "a search with the learned potential PET-MAD, 5 runs (64 atoms): 46 to 78 s each on 16 vCPUs (AMD EPYC, Intel Xeon).", "rev-vdW-DF2 relaxation of a slab in VASP, with the learned potential PET-MAD choosing the steps, 7 runs (64 atoms): 647 to 1,583 s each on 16 vCPUs (AMD EPYC, Intel Xeon).", "rev-vdW-DF2 single point on a slab in VASP, with Bader's charges by critic2, 5 runs (64 atoms): 591 to 935 s each on 16 vCPUs (AMD EPYC, Intel Xeon).", "RPBE, BEEF-vdW and r²SCAN+rVV10 single points on a slab in VASP, 5 runs (64 atoms): 1,729 to 4,645 s each on 16 vCPUs (AMD EPYC, Intel Xeon).", "rev-vdW-DF2 test for spin in VASP, 5 runs (64 atoms): 1,134 to 3,664 s each on 16 vCPUs (AMD EPYC)."]}